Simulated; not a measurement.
{"formula": "Bi2MoO6", "space_group": "Pca2_1", "property": "orbital make-up of the electronic states", "method": {"name": "r²SCAN, with Löwdin's projections of the states", "program": "our DFT code", "known_error": "In our tests on 61 crystals, our DFT code and VASP agreed within 0.05 eV on a centre and 1 point on a share nine times in ten, but another choice of orbitals often changes a share by 10 to 60% of itself, and typically moves a centre by 0.1 eV, or by 0.3 for an early metal's d and 0.7 for a metal's p."}, "notes": ["Our DFT code projects the states on free atoms' orbitals, made orthogonal by Löwdin's method, and our own script averages over energy, so counts and shares are approximate.", "A shell's centre is the mean energy of the middle 80% of its filled states, over all its element's atoms, and its marks are the means around their 10% and 90% points. Its count includes its share of the bonds, so a formally empty shell has one too.", "What a shell has below the lowest energy that is counted, as in the 2s bands of N, O and F, is left out, so its count can be short.", "Energies are from the valence-band top, and states are counted down to −12 eV, or −17 for Bi 6s. A shell may have gaps between its marks, so its centre is a mean and needn't be a level. Weight in a distant band can pull a mark far out, and the centre too.", "The shares of the highest filled and the lowest empty state are means over any states that are degenerate with them. Those within 0.3 eV can differ, since a flatter band nearby can outweigh that state.", "The rest of the states lies in shells that aren't named, such as most elements' outer s, or in no orbital, as between the atoms. Most metals' empty p shells aren't projected on, so their neighbours' counts and shares take in part of that weight.", "These states are calculated without spin–orbit coupling, which would split Bi 6p."], "caution": "The crystal's structure or ground state is in some doubt; see the notes after the results.", "structure": {"cell": {"a": 5.539, "b": 16.319, "c": 5.551}, "sites": [["Bi", "4a", 0.0257, 0.0772, 0.0123], ["Bi", "4a", 0.0234, 0.5771, 0.5], ["Mo", "4a", 0.0073, 0.7496, 0.9805], ["O", "4a", 0.0724, 0.6431, 0.8836], ["O", "4a", 0.0816, 0.1445, 0.4002], ["O", "4a", 0.1976, 0.272, 0.7143], ["O", "4a", 0.2229, 0.7714, 0.6376], ["O", "4a", 0.2355, -0.0004, 0.7256], ["O", "4a", 0.2356, 0.4996, 0.2111]], "relaxed_in": "r²SCAN", "starting_structure": "a measured one from the Crystallography Open Database"}, "values": {"filled_shells": {"Bi 6s": {"electrons_per_atom": 1.8, "centre_eV": -7.96, "lower_mark_eV": -9.8, "upper_mark_eV": -0.8}, "Bi 6p": {"electrons_per_atom": 1.3, "centre_eV": -3.37, "lower_mark_eV": -5.2, "upper_mark_eV": -1.1}, "Mo 4d": {"electrons_per_atom": 3.4, "centre_eV": -4.52, "lower_mark_eV": -5.9, "upper_mark_eV": -2.6}, "O 2p": {"electrons_per_atom": 4.9, "centre_eV": -2.64, "lower_mark_eV": -5.4, "upper_mark_eV": -0.7}}, "shares_within_0.3_eV_of_the_valence_band_top_percent": {"O 2p": 77, "Bi 6s": 15, "Bi 6p": 5, "Mo 4d": 1, "the rest": 2}, "shares_within_0.3_eV_of_the_conduction_band_bottom_percent": {"Mo 4d": 62, "O 2p": 31, "Bi 6p": 3, "the rest": 4}, "shares_of_the_highest_filled_state_percent": {"O 2p": 83, "Bi 6s": 10, "Bi 6p": 4, "the rest": 3}, "shares_of_the_lowest_empty_state_percent": {"Mo 4d": 62, "O 2p": 28, "Bi 6p": 5, "the rest": 4}}, "ground_state": {"method": "r²SCAN", "program": "our DFT code", "energy_above_hull_meV_per_atom": 0, "magnetic_order": "none"}, "notes_on_the_results": {"notes": ["The remaining notes are on the crystal's structure and ground state.", "Only estimates put some other structures of this formula higher, so one may still be lower. They rest partly on a stored DFT result in our DFT code's r²SCAN+rVV10, shifted by a fit to the scale of our DFT code's r²SCAN, and partly on a structure that a learned potential relaxed, and DFT didn't.", "Without spin–orbit coupling, a wide gap in r²SCAN of an oxide of Bi is typically within about 10% of the measured edge of absorption."]}, "run_times": {"this_property": ["Our DFT code, r²SCAN single point with density of states (36 atoms, 75 k-points, 400-point k-mesh for the density of states): 1.9 min on 16 vCPUs (AMD EPYC)."]}}